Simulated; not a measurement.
{"formula": "SrCa5O6", "space_group": "C2/m", "property": "point defect", "of": {"defect": "Li on Sr's site"}, "method": {"name": "HSE06 supercell at one k-point, with the atoms held where r²SCAN left them after a search in PBEsol, and corrected for its size", "program": "VASP 6.6.1, with our DFT code for the band gap and the permittivities, and pydefect 0.10.1 for the correction", "known_error": "Only two deep acceptors' levels were checked, which were 0.06 and 0.13 eV deeper than measured; it binds localised holes less deeply than our study in r²SCAN, by up to 2 eV in the widest gaps."}, "notes": ["Charges from +3 to −1 were calculated, in a supercell of 60 atoms whose images lie 9.7 Å apart. There, at one mean-value k-point, away from Γ, VASP relaxed 19 defect structures with PBEsol, and then, with r²SCAN, the best at each charge that the defect held. A relaxation stops, often at its first step in the second functional, once it is predicted to gain under 4 meV more in the first or 8 meV in the second, and that gain is counted. One that runs out of steps may have up to 50 meV left. The size correction (after Kumagai and Oba) uses a static permittivity of 15.3 to 15.6 by axis.", "Only the nearest neighbours are listed, so longer bonds may be left out.", "The remaining notes are on the crystal's structure and ground state.", "The gap in r²SCAN is typically 20 to 30% too narrow, by our tests."], "caution": "Some of these results are doubtful; see the notes after them.", "values": {"host_band_gap_eV": 5.19, "stable_charges": null, "transition_levels": [{"charges": "+2/0", "above_valence_band_eV": null, "below_conduction_band_eV": null}, {"charges": "0/-1", "above_valence_band_eV": null, "below_conduction_band_eV": null}]}, "structure": {"cell": {"a": 5.954, "b": 10.314, "c": 5.949, "beta": 109.48}, "sites": [["Sr", "2a", 0, 0, 0], ["Ca", "2d", 0, 0.5, 0.5], ["Ca", "4g", 0, 0.3334, 0], ["Ca", "4h", 0, 0.1683, 0.5], ["O", "4i", 0.2582, 0, 0.7435], ["O", "8j", 0.2433, 0.3281, 0.7462]], "relaxed_in": "r²SCAN", "starting_structure": "a calculated one from the Alexandria database"}, "ground_state": {"method": "r²SCAN", "program": "our DFT code", "energy_above_hull_meV_per_atom": 19, "magnetic_order": "none"}, "notes_on_the_results": {"notes": ["VASP then ran HSE06 on four of the defect's structures and on the perfect cell, with the atoms held. Those are the states that were stable in r²SCAN or might become so, and the hybrid hasn't tested any other charge. The valence-band top is the perfect cell's highest level, moved by r²SCAN's step from its k-point to the true top, and the gap of 5.2 eV is HSE06's by our DFT code.", "The study in r²SCAN has these doubts. The closed shell at a charge of +1 came out unstable beside a stable open one, from whose structure it wasn't started. So a lower form or spin of it may have been missed, and its energy and levels aren't settled. By this method a hole also traps itself in the perfect crystal, by 0.29 eV, so no more than the rest of its depth binds it to the defect. The hybrid ran only on its structures, so a level beside a charge of +1 isn't settled here either.", "As the Fermi level rises through the gap, the defect's charge seems to go from +2 to 0, then −1. (+2/0) isn't settled: at a charge of 0, the study in r²SCAN, with self-interaction taken out, traps its hole, and the hybrid binds it less than that study does, and by under 0.6 eV if at all, on a structure from that study. The charge of +2 may not be stable at all, since the state at a charge of 0 may lie lower. (0/−1) isn't settled: at a charge of 0, the study in r²SCAN, with self-interaction taken out, traps its hole, and the hybrid binds it less than that study does, and by under 0.6 eV if at all, on a structure from that study. Whatever that state's energy, the charges +1 and −1 cross 0.35 eV above the valence-band top and 4.84 eV below the conduction-band bottom, so the acceptor level is at least that deep.", "Counting from the valence-band top, the study from r²SCAN's energies, in the same gap, has (+2/0) unsettled at 0.05 eV; (0/−1) at 0.92 eV. That study's energy at a charge of 0 isn't plain r²SCAN's, whose self-interaction tends to spread a carrier. The trapped hole's energy is taken from its orbital, as calculated in the same structure without that carrier. Not all of that study's levels are settled.", "At a charge of −1, it has 3 O at 2.20 Å, where Sr had 6 O at 2.50 Å (of which 3 O are now 2.81 Å away), and lies 0.4 Å off the site. At a charge of +2, with one unpaired electron and 64% of the atoms' spin on two O, it has 4 O at 1.91 to 2.41 Å, where Sr had 6 O at 2.50 Å (of which 2 O are now 2.78 to 2.89 Å away), and lies 0.6 Å off the site, and one O atom has moved 2.2 Å off its site, and two O have formed a bond of 1.44 Å.", "At a charge of +2, HSE06 leaves a force of 1.3 eV/Å, net of any in the perfect cell, on an atom, so that state might gain up to some tenths of an eV by relaxing. With self-interaction taken out, the study in r²SCAN traps a hole 0.92 eV from the valence-band top, at a charge of 0. Methods can differ by half an eV or more on such a carrier, even on one structure.", "These further numbers aren't settled. A state at a charge of 0 isn't counted, since a carrier is bound less than in r²SCAN with its self-interaction taken out. If it is counted, then by HSE06's own states, at +2, +1, 0 and −1, (+2/0) lies 0.32 eV above the valence-band top, and (0/−1) lies 0.43 eV above the valence-band top.", "HSE06 often makes so wide a gap too narrow, by a few tenths of an eV or, in the widest, by over 2 eV, so levels may lie further from one edge or both than is given, and one just inside the true gap may be missed."]}, "run_times": {"this_property": ["Our DFT code, r²SCAN single point (12 atoms, 60 k-points): 9 s on 4 vCPUs (AMD EPYC).", "Our DFT code, HSE06 single point with band energies (12 atoms, 36 k-points, bands at 1 k-point): 34 s on 16 vCPUs (AMD EPYC).", "Our DFT code, r²SCAN single point with band energies (12 atoms, 5×5×5 k-mesh, bands at 4 k-points): 13 s on 4 vCPUs (AMD EPYC).", "Our DFT code, r²SCAN DFPT Γ-point phonons, permittivity and Born charges with their ground state (12 atoms, 60 k-points, further k-points of its own for the field's response): 26 s on 16 vCPUs (AMD EPYC).", "pydefect, finite-size charge corrections, 28 runs: 2 to 4 s each on 4 vCPUs (AMD EPYC), summing to 78 s.", "Its runs, timed or not, include those on the perfect crystal, and the semilocal search for the defect's structures."]}}